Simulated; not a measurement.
{"formula": "NaNiF3", "space_group": "Cmcm", "property": "electric field gradients and quadrupole couplings", "method": {"name": "r²SCAN+U (U = 2.4 eV on Ni)", "program": "our DFT code", "known_error": "In our tests on 74 crystals, none a known magnet or with a U, 83 quadrupole couplings lay typically 10% from the measured ones, but small ones can be far off, and in four salts with nearly degenerate d orbitals Fe's Mössbauer splittings were mostly 1.6 to 3 times too large."}, "notes": ["The gradients are for atoms at rest. Vzz is the tensor's principal value of largest size. A coupling is the size of eQVzz/h, for the isotope's tabulated quadrupole moment Q (Stone, IAEA, INDC(NDS)-0833, 2021). A site's number counts its element's sites in the structure's order.", "The gradient at Ni is less sure than the known error says. In our repeats of gradients over 0.3 × 10²¹ V/m² that passed our other checks, our DFT code's and VASP's sizes differed by over a quarter at 17 of 48 sites of Ni and 12 of 44 of Ir, against 4% of all others.", "The gradients are those of the magnetic state, whose order, uneven filling of the orbitals or slight distortion can give a site a gradient or an asymmetry that the structure's symmetry forbids. Where it makes a site's atoms differ, the largest is given. An NQR line leaves out the hyperfine field of that order, which would split it.", "The remaining notes are on the crystal's structure and ground state.", "The measured crystal that matches it was made under high pressure, and may be only metastable at normal pressure.", "A real form can lie above another if it is made at high pressure or temperature. DFT can also misrank two forms, as r²SCAN puts rutile above anatase, and hcp Co above bcc.", "In our tests on five chlorides and bromides, the gap in r²SCAN with a U was up to 1.5 eV too narrow. We have tested no fluoride, whose gap may be several eV too narrow.", "r²SCAN+U can choose the wrong magnetic order, or give one to a crystal that really has none."], "caution": "Some of these results are doubtful; see the notes after them.", "structure": {"cell": {"a": 3.007, "b": 9.968, "c": 7.353}, "sites": [["Na", "4c", 0, 0.2534, 0.25], ["Ni", "4a", 0, 0, 0], ["F", "4c", 0, 0.9233, 0.25], ["F", "8f", 0, 0.3707, 0.5586]], "relaxed_in": "r²SCAN+U (U = 2.4 eV on Ni)", "starting_structure": "a measured one from the Crystallography Open Database"}, "values": {"sites": {"Na": {"Vzz_1e21_V_per_m2": 0.33, "asymmetry": 0.91, "Vzz_axis": "along c", "isotope": "23Na", "quadrupole_coupling_size_MHz": 0.831, "highest_NQR_line_MHz": 0.469}, "Ni": {"Vzz_1e21_V_per_m2": -1.65, "asymmetry": 0.33, "isotope": "61Ni", "quadrupole_coupling_size_MHz": 6.45, "highest_NQR_line_MHz": 3.28}, "F1": {"Vzz_1e21_V_per_m2": 8.28, "asymmetry": 0.64}, "F2": {"Vzz_1e21_V_per_m2": -6.69, "asymmetry": 0.47}}}, "ground_state": {"method": "r²SCAN+U", "program": "our DFT code", "energy_above_hull_meV_per_atom": 14, "magnetic_order": "antiferromagnetic"}, "notes_on_the_results": {"notes": ["Where the asymmetry is near 1, Vzz's sign and axis say little.", "The remaining notes are on the crystal's structure and ground state.", "The crystal lies 14 meV per atom above another structure of this formula, a measured one (COD 1546377) in space group Pnma."]}, "run_times": {"this_property": ["Our DFT code, r²SCAN+U single point with electric field gradients (10 atoms, 400 k-points, spin-polarised): 24 s on 16 vCPUs (AMD EPYC)."]}}